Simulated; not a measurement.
{"formula": "LaSc3(BO3)4", "space_group": "R32", "property": "surface energy and band edges", "of": {"face": "(0 1 -1 2)", "termination": "half a plane of O, with ScB at 0.50 Å, half a plane of O at 0.60 Å and O at 0.88 Å beneath it as cut"}, "method": {"name": "r²SCAN on a slab, with HSE06 for the band edges that are marked so", "program": "dft", "known_error": "In our tests on ten faces, ionisation energies were on average 0.4 eV off in HSE06 and 0.8 in r²SCAN, and up to 1.1 and 1.7 too low (MgO), and seven faces' affinities 0.3 and 0.4 eV off on average, and up to 0.9 and 1.2; the surface energy is untested."}, "notes": ["The band edges are the crystal's own, and leave out the face's states in the gap.", "The cut isn't flat, but goes round some atoms.", "The cut breaks 9.7 Sc–O (2.06 to 2.14 Å) and 3.2 La–O (2.48 Å) bonds per nm², for the two new faces together.", "The slab is bare and stoichiometric. A learned potential (PET-OMat) chose its cut and starting positions, from which r²SCAN relaxed it, with its middle held. A reconstruction may have been missed.", "The remaining notes are on the crystal's structure and ground state.", "The gap in r²SCAN is typically 20 to 30% too narrow, by our tests."], "caution": "Some of these results are doubtful; see the notes after them.", "values": {"surface_energy_J_per_m2": 1.15, "ionisation_energy_eV": 6.4, "electron_affinity_eV": 1.51, "ionisation_energy_hse06_eV": 7.2, "electron_affinity_hse06_eV": 0.82, "gap_at_face_eV": 4.22, "filled_surface_states_above_valence_top_eV": 0.36, "empty_surface_states_below_conduction_bottom_eV": 0.31, "tensile_surface_stress_averaged_over_directions_N_per_m": 1.1, "outer_atoms_move_out_from_slab_middle_A": {"O": -0.32}}, "structure": {"cell": {"a": 9.836, "c": 7.971}, "sites": [["La", "3a", 0, 0, 0], ["Sc", "9d", 0.4513, 0, 0], ["B", "3b", 0, 0, 0.5], ["B", "9e", 0.5508, 0, 0.5], ["O", "9e", 0.1403, 0, 0.5], ["O", "9e", 0.4106, 0, 0.5], ["O", "18f", 0.0208, 0.8075, 0.1824]], "relaxed_in": "r²SCAN", "starting_structure": "a calculated one from the Materials Project", "slab": {"atoms": 100, "thickness_A": 18.0, "surface_cell": {"a": 6.27, "b": 9.84, "gamma": 90.0}}}, "ground_state": {"method": "r²SCAN", "program": "dft", "energy_above_hull_meV_per_atom": 0, "magnetic_order": "none"}, "notes_on_the_results": {"notes": ["The surface stress isn't converged with thickness: a thinner slab gives 0.8 N/m."]}, "run_times": {"this_property": ["The learned potential PET-OMat, first guess at the structure, which DFT may not use (20 atoms): 8 s on 4 vCPUs (Intel Xeon).", "The learned potential PET-OMat, screening and relaxations of candidate slabs, 4 runs: from 3.3 min (at most 128 atoms, 1 face) to 14 min (at most 128 atoms, 12 faces) on 16 vCPUs (AMD EPYC), summing to 30 min.", "r²SCAN single point, 13 runs (cell with vacuum): from 17 s (100 atoms, 2 k-points) to 1.7 min (160 atoms, 8 k-points) on 16 vCPUs (AMD EPYC), summing to 12 min.", "r²SCAN single point, 5 runs: from 17 s (20 atoms, 80 k-points) to 30 s (60 atoms, 4 k-points, cell with vacuum) on 4 vCPUs (AMD EPYC), summing to 1.9 min.", "r²SCAN relaxation in a fixed cell, 8 runs (cell with vacuum): from 24 s (60 atoms, 6 k-points, 5 steps) to 3.0 min (160 atoms, 6 k-points, 8 steps) on 16 vCPUs (AMD EPYC), summing to 11 min.", "r²SCAN single point with band energies, 4 runs (cell with vacuum): from 41 s (60 atoms, 16 k-points, bands at 20 k-points) to 4.3 min (160 atoms, 8 k-points, bands at 17 k-points) on 16 vCPUs (AMD EPYC), summing to 10 min.", "r²SCAN single point with band energies, 2 runs (20 atoms, bands at 1 k-point): 7 s (3×3×3 k-mesh) and 11 s (54 k-points) on 4 vCPUs (AMD EPYC).", "HSE06 single point with band energies (20 atoms, 3×3×3 k-mesh, bands at 2 k-points): 20 s on 16 vCPUs (AMD EPYC).", "HSE06 single point, 4 runs (cell with vacuum): from 24 s (40 atoms, 4 k-points) to 1.9 min (100 atoms, 2 k-points) on 16 vCPUs (AMD EPYC), summing to 4.1 min.", "Together these used 18 vCPU-hours.", "These runs were for 4 cuts of its faces together."]}}